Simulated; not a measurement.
{"formula": "Nd2Cu2O2SeS", "space_group": "P4mm", "property": "band gap", "method": {"name": "HSE06, without phonons or spin–orbit coupling", "program": "our DFT code", "known_error": "In our tests on 80 compounds of Cu or Ag, HSE06 missed the measured gap by 0.35 eV on average, and was usually too narrow."}, "notes": ["Real 4f levels can lie within the gap, and absorb light below it.", "The remaining notes are on the crystal's structure and ground state.", "Nd is calculated as trivalent, with its 4f electrons held in the core, so their moment and levels are left out. Its PAW file is pslibrary's, regenerated with an added f projector that was set by agreement with VASP."], "structure": {"cell": {"a": 3.962, "c": 8.631}, "sites": [["Nd", "1a", 0, 0, 0], ["Nd", "1b", 0.5, 0.5, 0.2822], ["Cu", "2c", 0.5, 0, 0.6614], ["O", "2c", 0.5, 0, 0.1408], ["Se", "1a", 0, 0, 0.4775], ["S", "1b", 0.5, 0.5, 0.8127]], "relaxed_in": "r²SCAN", "starting_structure": "a calculated one from the Open Quantum Materials Database"}, "values": {"band_gap_eV": 2.67, "gap_type": "direct", "valence_top_at": "Γ", "conduction_bottom_at": "Γ", "least_direct_gap_eV": 2.67}, "ground_state": {"method": "r²SCAN", "program": "our DFT code", "energy_above_hull_meV_per_atom": 9, "band_gap_eV": 1.97, "magnetic_order_without_4f_moments": "none"}, "run_times": {"this_property": ["Our DFT code, HSE06 single point with band energies (8 atoms, 64 k-points, bands at 2 k-points): 25 s on 16 vCPUs (Intel Xeon)."]}}